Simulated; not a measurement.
{"formula": "LaScTe2", "space_group": "R-3m", "property": "Bader charges", "method": {"name": "r²SCAN+rVV10, with Bader's analysis of the density", "program": "our DFT code", "known_error": "In our tests on over 100 crystals, our DFT code's and VASP's mean charges of an element differed by 0.01 e in the median, and by about 0.3 e at most, in perchlorates, where our DFT code's match a calculation with all the electrons."}, "notes": ["A Bader charge is not an oxidation state: in a salt it's usually smaller, and in an alloy it also counts how the atoms share the space.", "Our own script averages the atoms' charges, and gives any maximum of the density on a bond between two like atoms of a non-metal or metalloid to those atoms.", "Electrons between the atoms, as in an electride, count as an atom's unless the density has a maximum there.", "The values leave out spin–orbit coupling."], "values": {"mean_charges_e": {"La": 1.42, "Sc": 1.54, "Te": -1.48}, "mean_basin_volumes_Å3": {"La": 24.8, "Sc": 12.7, "Te": 39.6}}, "structure": {"cell": {"a": 4.305, "c": 21.82}, "sites": [["La", "3a", 0, 0, 0], ["Sc", "3b", 0, 0, 0.5], ["Te", "6c", 0, 0, 0.2395]], "relaxed_in": "r²SCAN+rVV10", "starting_structure": "a calculated one from the Alexandria database"}, "ground_state": {"method": "r²SCAN+rVV10", "program": "our DFT code", "energy_above_hull_meV_per_atom": 50, "magnetic_order": "none"}, "run_times": {"this_property": ["Our DFT code, r²SCAN+rVV10 single point with Bader charges (4 atoms, 2,025 k-points): 36 s on 4 vCPUs (Intel Xeon)."]}}